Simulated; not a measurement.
{"formula": "LiLuP4O12", "space_group": "C2/c", "property": "relaxed structure and formation energy", "method": {"name": "r²SCAN", "program": "dft", "known_error": "On oxides and halides in our tests, it missed measured formation enthalpies by 0.07 eV per atom and volumes by 1% on average. Its competing phases and elements may have used any of our builds. Put on one zero, their energies agreed within 0.13 meV per atom in nine of ten, but about one magnetic run in fifty ended in another state."}, "notes": ["A learned potential took the relaxation's first steps, and DFT finished it. No distortion of lower symmetry was looked for, except any that an order of spins or orbitals brings, so the crystal may be unstable against one.", "The hull is built from a list of measured and predicted phases of these elements, in the same method. Most of those were relaxed by a learned potential and then loosely by DFT, which in a few left the potential's cell as it was.", "A label such as P1 counts that element's sites, in the structure's order.", "The formation energy is relative to bcc Li, hcp Lu (ferromagnetic in r²SCAN, unlike the real metal; the moments lower that metal by about 25 meV per Lu atom), black P (measured enthalpies usually start from red P or else from white P, which lies higher) and O₂ molecules.", "Our list of phases has no other structure of this formula, so none was compared.", "The gap in r²SCAN is typically 20 to 30% too narrow, by our tests."], "values": {"formation_energy_eV_per_atom": -2.648, "energy_above_hull_meV_per_atom": 0, "cohesive_energy_eV_per_atom": 5.62, "band_gap_eV": 6.82, "gap_is_direct": false, "least_direct_gap_eV": 6.84, "density_g_per_cm3": 3.81, "volume_Å3_per_atom": 12.05, "magnetic_order": "none", "dimensions_of_bonding": 3, "is_polar": false, "nearest_neighbours_Å": {"P–O": 1.49, "Li–O": 1.97, "Lu–O": 2.24}, "neighbours": {"Li": "6 O (2 at 1.97, 2 at 1.98 and 2 at 2.65 Å)", "Lu": "8 O at 2.24 to 2.49 Å [distorted LuO₈ triangular dodecahedron]", "P1 and P2": "4 O at 1.49 to 1.61 Å", "O1 and O2": "1 P at 1.49 to 1.50 Å, 1 Li at 1.97 to 1.98 Å and 1 Lu at 2.36 to 2.49 Å", "O3 and O4": "1 P at 1.49 Å and 1 Lu at 2.24 to 2.29 Å", "O5": "2 P at 1.59 and 1.61 Å (130° apart) and 1 Li at 2.65 Å", "O6": "2 P at 1.58 and 1.60 Å (136° apart)"}, "shortest_distances_of_other_pairs_Å": {"Li–P": 2.88, "Li–Lu": 3.48}, "lowest_mixture_of_other_formulas": [{"formula": "LuP3O9", "space_group": "P2_1/m", "share_of_atoms": 0.722, "formation_energy_eV_per_atom": -2.719, "structure_is_from": "the Materials Project"}, {"formula": "LiPO3", "space_group": "P2/c", "share_of_atoms": 0.278, "formation_energy_eV_per_atom": -2.458}], "energy_above_that_mixture_meV_per_atom": -1}, "structure": {"cell": {"a": 16.121, "b": 7.01, "c": 9.473, "beta": 125.86}, "sites": [["Li", "4e", 0, 0.2082, 0.25], ["Lu", "4e", 0, 0.7042, 0.25], ["P", "8f", 0.1367, 0.0504, 0.6162], ["P", "8f", 0.1448, 0.3526, 0.1921], ["O", "8f", 0.0644, 0.0027, 0.4265], ["O", "8f", 0.068, 0.4214, 0.2199], ["O", "8f", 0.1122, 0.2147, 0.6854], ["O", "8f", 0.1272, 0.3822, 0.0211], ["O", "8f", 0.1549, 0.1285, 0.2344], ["O", "8f", 0.2456, 0.0752, 0.6507]], "relaxed_in": "r²SCAN", "before_relaxation": {"source": "a guess, made by putting other elements into another crystal's structure, and relaxing or resizing it with learned potentials", "space_group": "C2/c", "cell": {"a": 16.11, "b": 7.02, "c": 9.492, "beta": 125.89}, "sites": [["Li", "4e", 0, 0.205, 0.25], ["Lu", "4e", 0, 0.7012, 0.25], ["P", "8f", 0.136, 0.0527, 0.6162], ["P", "8f", 0.1455, 0.349, 0.1935], ["O", "8f", 0.0638, 0.0033, 0.4273], ["O", "8f", 0.0691, 0.4181, 0.2223], ["O", "8f", 0.111, 0.2174, 0.6843], ["O", "8f", 0.1272, 0.3787, 0.0223], ["O", "8f", 0.1557, 0.1251, 0.2359], ["O", "8f", 0.2447, 0.0792, 0.6498]]}}, "notes_on_the_results": {"notes": ["Through its 6 O, Li shares edges with 2 Lu and 2 P, and corners with 4 P. Through its 8 O, Lu shares edges with 2 Li, and corners with 8 P. Through its 4 O, P1 shares corners with 2 Li, 2 Lu and 2 P (P–O–P 130 to 136°). Through its 4 O, P2 shares an edge with 1 Li, and corners with 2 Lu and 2 P (P–O–P 130 to 136°).", "The LuP₃O₉ in the mixture lies 7 meV per atom below a measured form, which is in space group Cc (COD 4307096).", "The relaxed crystal is itself among the listed phases, one built by analogy with a form of LiYP₄O₁₂.", "No moments survive from a start with parallel spins.", "The band gap is indirect, from a point near k = (0, 0.31, 0) to Γ. At their nearest, the two edges' k-points lie 0.28 Å⁻¹ apart. The least direct gap lies at Γ. Here k is in the reciprocal axes of the conventional cell."]}, "run_times": {"relaxation_and_ground_state": ["The learned potential PET-MAD, first guess at the structure, which DFT may not use (36 atoms): 12 s on 4 vCPUs (AMD EPYC).", "r²SCAN single point, 2 runs (36 atoms): 8 s (96 k-points) and 16 s (24 k-points, spin-polarised) on 16 vCPUs.", "r²SCAN relaxation (36 atoms, 24 k-points, 8 steps): 28 s on 16 vCPUs (Intel Xeon).", "r²SCAN single point with band energies, 2 runs (36 atoms, 24 k-points): 7 s (bands at 13 k-points) and 24 s (bands at 73 k-points) on 16 vCPUs (Intel Xeon).", "Together these used 23 vCPU-minutes."]}}